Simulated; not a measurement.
{"formula": "Nb5IrPt4", "space_group": "P4/mmm", "property": "Bader charges", "method": {"name": "r²SCAN, with Bader's analysis of the density", "program": "our DFT code", "known_error": "In our tests on over 100 crystals, our DFT code's and VASP's mean charges of an element differed by 0.01 e in the median, and by about 0.3 e at most, in perchlorates, where our DFT code's match a calculation with all the electrons."}, "notes": ["A Bader charge is not an oxidation state: in a salt it's usually smaller, and in an alloy it also counts how the atoms share the space.", "Our own script averages the atoms' charges, and gives any maximum of the density on a bond between two like atoms of a non-metal or metalloid to those atoms.", "Electrons between the atoms, as in an electride, count as an atom's unless the density has a maximum there.", "The values leave out spin–orbit coupling."], "structure": {"cell": {"a": 2.814, "c": 20.329}, "sites": [["Nb", "1a", 0, 0, 0], ["Nb", "2g", 0, 0, 0.2017], ["Nb", "2g", 0, 0, 0.4044], ["Ir", "1d", 0.5, 0.5, 0.5], ["Pt", "2h", 0.5, 0.5, 0.1007], ["Pt", "2h", 0.5, 0.5, 0.3015]], "relaxed_in": "r²SCAN", "starting_structure": "a calculated one from the Alexandria database"}, "values": {"mean_charges_e": {"Nb": 1.15, "Ir": -1.21, "Pt": -1.13}, "mean_basin_volumes_Å3": {"Nb": 13.1, "Ir": 18.5, "Pt": 19.2}}, "ground_state": {"method": "r²SCAN", "program": "our DFT code", "energy_above_hull_meV_per_atom": 0, "magnetic_order": "none"}, "run_times": {"this_property": ["Our DFT code, r²SCAN single point with Bader charges (10 atoms, 676 k-points): 31 s on 4 vCPUs (AMD EPYC)."]}}